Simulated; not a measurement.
{"formula": "C11H10Cl2N2O4", "space_group": "P-1", "property": "spin–orbit splittings at the band edges", "method": {"name": "r²SCAN with spin–orbit coupling", "program": "dft", "known_error": "In our tests on 11 semiconductors with no atom heavier than tellurium, r²SCAN's split-off energies were typically 5% under the measured ones (in Carrier and Wei, arXiv:cond-mat/0403409), while its gaps are usually too narrow, and its spin splittings have had only one test against measurement (Sakano et al., arXiv:1205.3005)."}, "notes": ["The bands, and so the gap, were made self-consistent with spin–orbit coupling, with no atom moved.", "The crystal has an inversion, which with time reversal keeps every level twofold, so no band's spins are split.", "Coordinates of k are in the reciprocal axes of the conventional cell.", "The remaining notes are on the crystal's structure and ground state.", "In a crystal of molecules, the gap in r²SCAN+rVV10 was typically 35 to 45% narrower than by G₀W₀ in our tests."], "values": {"r²SCAN_gap_without_the_coupling_eV": 2.53, "r²SCAN_gap_with_the_coupling_eV": 2.52, "valence_top_at": "near k = (−0.24, 0.38, 0.11)", "conduction_bottom_at": "zone-boundary point k = (−0.5, 0.5, 0.5)", "valence_spin_splitting_meV": 0, "valence_spin_splitting_coefficient_α_eV_Å": 0, "conduction_spin_splitting_meV": 0, "conduction_spin_splitting_coefficient_α_eV_Å": 0}, "structure": {"cell": {"a": 7.003, "b": 8.488, "c": 11.25, "alpha": 98.74, "beta": 104.86, "gamma": 104.88}, "sites": [["C", "2i", 0.0146, 0.1695, 0.4074], ["C", "2i", 0.0192, 0.304, 0.3349], ["C", "2i", 0.1393, 0.3231, 0.9317], ["C", "2i", 0.1584, 0.6156, 0.354], ["C", "2i", 0.1791, 0.4698, 0.411], ["C", "2i", 0.1807, 0.1855, 0.9749], ["C", "2i", 0.239, 0.4857, 0.0063], ["C", "2i", 0.2977, 0.7828, 0.4244], ["C", "2i", 0.3246, 0.2137, 0.0922], ["C", "2i", 0.3806, 0.5066, 0.1233], ["C", "2i", 0.4268, 0.3735, 0.1696], ["H", "2i", 0.0447, 0.261, 0.2452], ["H", "2i", 0.103, 0.0632, 0.6043], ["H", "2i", 0.0844, 0.8294, 0.2354], ["H", "2i", 0.1087, 0.0603, 0.915], ["H", "2i", 0.1381, 0.6853, 0.6922], ["H", "2i", 0.1691, 0.4942, 0.5072], ["H", "2i", 0.2084, 0.5919, 0.9723], ["H", "2i", 0.3358, 0.4602, 0.4229], ["H", "2i", 0.4605, 0.6061, 0.739], ["H", "2i", 0.4671, 0.098, 0.4344], ["O", "2i", 0.1044, 0.9803, 0.6603], ["O", "2i", 0.1098, 0.1983, 0.5205], ["O", "2i", 0.2902, 0.9127, 0.3878], ["O", "2i", 0.4338, 0.7853, 0.531], ["N", "2i", -0.0001, 0.709, 0.1877], ["N", "2i", 0.0232, 0.586, 0.243], ["Cl", "2i", 0.3848, 0.044, 0.1424], ["Cl", "2i", 0.4885, 0.2926, 0.7851]], "relaxed_in": "r²SCAN+rVV10", "starting_structure": "a measured one from the Crystallography Open Database"}, "ground_state": {"method": "r²SCAN+rVV10", "program": "dft", "energy_above_hull_meV_per_atom": 280, "magnetic_order": "none"}, "notes_on_the_results": {"notes": ["Without the coupling, neither edge is a threefold level that lies clear of the other bands, so no split-off energy is given.", "The remaining notes are on the crystal's structure and ground state.", "Its volume ends 8% smaller than in the measured structure from which it began. The calculation leaves out thermal and zero-point expansion."]}, "run_times": {"this_property": ["r²SCAN single point, 2 runs (58 atoms): 15 s (18 k-points) and 23 s (72 k-points) on 16 vCPUs.", "r²SCAN single point with band energies, 3 runs (58 atoms, 18 k-points): from 12 s (bands at 62 k-points) to 22 s (bands at 60 k-points) on 16 vCPUs (AMD EPYC), summing to 55 s.", "r²SCAN+SOC single point with band energies (58 atoms, 18 k-points, with a search for the band edges over many further k-points): 37 s on 16 vCPUs (AMD EPYC).", "Together these used 35 vCPU-minutes."]}}